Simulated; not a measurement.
{"formula": "Mg3ZnS4", "space_group": "P-43m", "property": "point defect", "of": {"defect": "S on Zn's site"}, "method": {"name": "r²SCAN supercell at one k-point, searched from several starting structures in PBEsol, corrected for its size, and set against HSE06's band edges", "program": "VASP 6.6.1, with our DFT code for the band edges and the permittivity, and pydefect 0.10.1 for the correction"}, "notes": ["The remaining notes are on the crystal's structure and ground state.", "The gap in r²SCAN is typically 20 to 30% too narrow, by our tests."], "caution": "Some of these results are doubtful; see the notes after them.", "values": {"host_band_gap_eV": 4.1, "stable_charges": [2, 1, 0, -1, -2], "transition_levels": [{"charges": "+2/+1", "above_valence_band_eV": 0.36, "below_conduction_band_eV": 3.74}, {"charges": "+1/0", "above_valence_band_eV": 1.01, "below_conduction_band_eV": 3.09}, {"charges": "0/-1", "above_valence_band_eV": 2.34, "below_conduction_band_eV": 1.76}, {"charges": "-1/-2", "above_valence_band_eV": 2.7, "below_conduction_band_eV": 1.4}], "formation_energy_with_fermi_level_at_valence_band_top_eV": {"+3": 1.07, "+2": 0.88, "+1": 1.24, "0": 2.25, "-1": 4.6, "-2": 7.3, "-3": 11.8, "-4": 15.97}, "formation_energy_with_fermi_level_in_mid_gap_eV": 2.25, "growth_for_these_energies": {"favours_the_defect": "most", "chemical_potentials_from_elements_at_0_K_eV": {"S": 0.0, "Zn": -1.96}, "in_equilibrium_with": ["the phases into which the crystal would decompose, in its place", "elemental S", "solid ZnS from the Materials Project"]}, "opposite_growth": {"chemical_potentials_from_elements_at_0_K_eV": {"S": -1.96, "Zn": 0.0}, "in_equilibrium_with": ["the phases into which the crystal would decompose, in its place", "elemental Zn", "solid ZnS from the Materials Project"], "adds_to_formation_energy_eV": 3.93}, "unpaired_electrons": {"+2": 0, "+1": 1, "0": 0, "-1": 1, "-2": 0}, "capture_of_a_carrier": {"charge_before": -1, "captures": "hole", "zero_phonon_line_eV": 2.34, "relaxation_energy_eV": 1.01, "mean_phonon_energy_meV": 21, "huang_rhys_factor": 48.0, "classical_barrier_to_nonradiative_capture_eV": 0.44, "emission_peak_if_radiative_eV": 1.33, "emission_width_at_300_K_eV": 0.55}}, "structure": {"cell": {"a": 5.594}, "sites": [["Mg", "3c", 0, 0.5, 0.5], ["Zn", "1a", 0, 0, 0], ["S", "4e", 0.2437, 0.2437, 0.2437]], "relaxed_in": "r²SCAN", "starting_structure": "a calculated one from the Alexandria database"}, "ground_state": {"method": "r²SCAN", "program": "our DFT code", "energy_above_hull_meV_per_atom": 35, "magnetic_order": "none"}, "notes_on_the_results": {"notes": ["Charges from +4 to −4 were calculated, in a supercell of 48 atoms whose images lie 9.7 Å apart. There, at one mean-value k-point, away from Γ, VASP relaxed 32 defect structures with PBEsol, and then, with r²SCAN, the best at each charge that the defect held. A relaxation stops, often at its first step in the second functional, once it is predicted to gain under 4 meV more in the first or 8 meV in the second, and that gain is counted. One that runs out of steps may have up to 50 meV left. The size correction (after Kumagai and Oba) uses a static permittivity of 6.8.", "Aligned by the mean electrostatic potential, HSE06's valence-band top lies 0.45 eV below r²SCAN's, and its conduction-band bottom 0.08 eV above r²SCAN's, whose gap is 3.57 eV with the supercell's settings. Unless it is said below, a deep level stays put while those edges move, so its depth changes by that edge's shift.", "At a charge of +2, it has 4 S at 2.25 to 2.39 Å, where Zn had 4 S at 2.36 Å. At a charge of +1, with one unpaired electron and 72% of the atoms' spin on two S, it has 3 S at 2.21 to 2.56 Å, where Zn had 4 S at 2.36 Å (of which 1 S is now 2.94 Å away), and lies 0.5 Å off the site. At a charge of 0, it has 3 S at 2.32 to 2.42 Å, where Zn had 4 S at 2.36 Å (of which 1 S is now 3.35 Å away), and lies 0.9 Å off the site. At a charge of −1, with one unpaired electron and 55% of the atoms' spin on one S, it has 1 S at 2.11 Å, where Zn had 4 S at 2.36 Å (of which 3 S are now 2.82 to 3.52 Å away), and lies 1.2 Å off the site. At a charge of −2, it has 1 S at 2.15 Å and 2 Mg at 2.51 Å, where Zn had 4 S at 2.36 Å (of which 3 S are now 2.98 to 3.68 Å away), and lies 1.7 Å off the site, and one S atom has moved 1.1 Å away from the defect's site.", "At a charge of −4 it or the atoms near it can rearrange, but the best such structure that was found misses being stable by 0.48 eV where it comes nearest: it has 3 Mg at 2.42 Å, where Zn had 4 S at 2.36 Å (of which 4 S are now 3.38 to 3.94 Å away), and lies 1.5 Å off the site, and 2 S atoms have moved 1.4 to 1.6 Å away from the defect's site.", "These energies put the crystal 35 meV per atom above its competing phases of other formulas, so it is taken as level with them, which narrows the chemical potentials' range or fixes them.", "At a charge of −1 the defect can capture a hole from the valence-band top, which frees 2.34 eV. The atoms then move, by 5.4 amu^½ Å in mass-weighted distance, and give 1.01 eV to phonons, so the emission peaks at 1.33 eV. Of that relaxation, 0.17 eV is the correction for the cell's size, mostly for the ions' polarisation beyond it. The motion and its forces are only those within the cell. By the forces that set off that motion, the phonons' mean energy is 21 meV, and so the Huang–Rhys factor is 48. That makes the band 0.34 eV wide at half its height in the cold, and 0.55 eV at 300 K. The two states' parabolas cross 0.44 eV up, which is the classical barrier to capture without light. Any error in HSE06's gap passes into these energies. Stiff modes rule the phonons' mean energy, so the Huang–Rhys factor is a lower bound. In our tests in GaN, this method's emission peaks were 0.15 to 0.9 eV too low.", "At a charge of −4 at least one starting structure didn't settle, or rearranged the whole cell, and is left out.", "With the Fermi level at the valence-band top, the formation energy is 2.40 eV at a charge of +4. By these runs that charge is never stable, and in a larger cell the defect may not keep it.", "With the Fermi level less than 0.45 eV below the conduction-band bottom its energy is below zero, so it would form until it had pushed the Fermi level back.", "At a charge of +3, where it isn't stable, the last carriers may be the band's own, which only so small a cell holds near the defect. The size correction reaches 3.3 eV, so the energy at a charge of +3, −3 and −4 is less sure. The level (+2/+1) lies inside r²SCAN's own valence band, and would leave the gap if it moved with that edge to HSE06's. Only the nearest neighbours are listed, so longer bonds may be left out. HSE06 often makes so wide a gap too narrow, by a few tenths of an eV or, in the widest, by over 2 eV, so levels may lie further from one edge or both than is given, and one just inside the true gap may be missed. The edges' error also passes into the formation energies of charged states, and of those with a shallow or localised carrier."], "on_the_method": {"known_error": "This sort of defect wasn't checked systematically, but donors' levels deeper than 0.1 eV were 0.4 eV from measured ones on average, and anion vacancies' 0.6 eV; formation energies were 0.5 eV off for Schottky and Frenkel pairs, nearly all in halides, and a like calculation of neutral oxygen vacancies was 0.8 eV off."}}, "run_times": {"this_property": ["Our DFT code, r²SCAN single point (8 atoms, 54 k-points): 2 s on 4 vCPUs (AMD EPYC 9R45).", "Our DFT code, HSE06 single point (8 atoms, 32 k-points): 11 s on 16 vCPUs (AMD EPYC).", "Our DFT code, r²SCAN single point with band energies (8 atoms, 108 k-points, bands at 4 k-points): 6 s on 4 vCPUs (AMD EPYC).", "Our DFT code, r²SCAN DFPT Γ-point phonons, permittivity and Born charges with their ground state (8 atoms, 54 k-points, further k-points of its own for the field's response): 38 s on 4 vCPUs (AMD EPYC).", "pydefect, finite-size charge corrections, 36 runs: 2 to 3 s each on 4 vCPUs (AMD EPYC), summing to 92 s.", "Its runs, timed or not, include those on the perfect crystal, and any on an element, but not those behind its hull of competing phases."]}}